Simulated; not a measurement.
{"formula": "Ag2MgSiS4", "space_group": "I-4", "property": "Raman spectrum", "method": {"name": "harmonic modes at Γ, from force constants, Born charges and Raman tensors by perturbation theory in r²SCAN, with Placzek's formula for a powder's areas at 532 nm and 300 K, off resonance", "program": "The DFT code, with our own scripts for the modes, their symmetries and their areas", "known_error": "In our tests on 40 insulators, half of 110 measured Raman lines were met within 1.4%, and nine in ten within 7%; the line of largest area was the one that is measured strongest in 8 of 10 crystals (whose spectra we took from memory), and no efficiency was set against a measured one."}, "notes": ["Strongest means of largest area. Widths aren't calculated, and a narrow line may stand taller.", "Only a few kinds of bond are examined in naming a mode's motion, so it may also stretch others.", "The remaining notes are on the crystal's structure and ground state.", "r²SCAN puts Cu's and Ag's filled d levels too high, so such a compound's gap is typically 0.6 to 1.1 eV too narrow, and can close."], "caution": "Some of these results are doubtful; see the notes after them.", "structure": {"cell": {"a": 5.714, "c": 10.617}, "sites": [["Ag", "2a", 0, 0, 0], ["Ag", "2c", 0, 0.5, 0.25], ["Mg", "2b", 0, 0, 0.5], ["Si", "2d", 0, 0.5, 0.75], ["S", "8g", 0.2088, 0.276, 0.6348]], "relaxed_in": "r²SCAN", "starting_structure": "a calculated one from the Alexandria database"}, "values": {"lines_allowed_by_symmetry": 15, "strongest_line_cm-1": 396, "strongest_line_percent_of_area": 24, "strongest_line_efficiency_1e-9_per_cm_per_sr": 400, "total_efficiency_1e-9_per_cm_per_sr": 1700, "lines": [{"frequency_cm-1": 32, "symmetry": "E", "area_percent_of_strongest": null, "kinetic_energy_and_motion": "Ag 82%, S 15%"}, {"frequency_cm-1": 55, "symmetry": "B", "area_percent_of_strongest": 26, "kinetic_energy_and_motion": "Ag 94%"}, {"frequency_cm-1": 80, "symmetry": "B", "area_percent_of_strongest": 57, "kinetic_energy_and_motion": "Ag 42%, S 31%, Mg 18%"}, {"frequency_cm-1": 110, "symmetry": "E", "area_percent_of_strongest": 45, "kinetic_energy_and_motion": "Ag 44%, S 32%, Mg 15%"}, {"frequency_cm-1": 182, "symmetry": "E", "area_percent_of_strongest": 8, "kinetic_energy_and_motion": "S 64%, Mg 16%; stretches Ag–S"}, {"frequency_cm-1": 221, "symmetry": "B", "area_percent_of_strongest": 18, "kinetic_energy_and_motion": "S 66%, Mg 27%; stretches Ag–S"}, {"frequency_cm-1": 240, "symmetry": "E", "area_percent_of_strongest": 45, "kinetic_energy_and_motion": "S 71%; stretches Ag–S"}, {"frequency_cm-1": 243, "symmetry": "A", "area_percent_of_strongest": 13, "kinetic_energy_and_motion": "S 100%; bends SiS₄ groups"}, {"frequency_cm-1": 255, "symmetry": "B", "area_percent_of_strongest": 28, "kinetic_energy_and_motion": "S 79%, Si 17%; bends SiS₄ groups"}, {"frequency_cm-1": 257, "symmetry": "A", "area_percent_of_strongest": 73, "kinetic_energy_and_motion": "S 100%; turns SiS₄ groups"}, {"frequency_cm-1": 349, "symmetry": "E", "area_percent_of_strongest": 7, "kinetic_energy_and_motion": "Mg 48%, S 48%; stretches Mg–S"}, {"frequency_cm-1": 352, "symmetry": "B", "area_percent_of_strongest": 2, "kinetic_energy_and_motion": "S 51%, Mg 47%; stretches Mg–S"}, {"frequency_cm-1": 396, "symmetry": "A", "area_percent_of_strongest": 100, "kinetic_energy_and_motion": "S 100%; stretches Si–S symmetrically"}, {"frequency_cm-1": 492, "symmetry": "B", "area_percent_of_strongest": 1, "kinetic_energy_and_motion": "Si 62%, S 37%; stretches Si–S antisymmetrically"}, {"frequency_cm-1": 497, "symmetry": "E", "area_percent_of_strongest": "<1", "kinetic_energy_and_motion": "Si 63%, S 37%; stretches Si–S antisymmetrically"}], "optical_modes_by_where_symmetry_allows_them": {"Raman": "3A", "Raman and infrared": "6B + 6E"}, "mean_electronic_permittivity": 5.24}, "ground_state": {"method": "r²SCAN", "program": "dft", "energy_above_hull_meV_per_atom": 6, "magnetic_order": "none"}, "notes_on_the_results": {"notes": ["Its lines under 50 cm⁻¹ aren't counted among the strongest, in the shares or in the efficiencies. They lie close to the laser's own line, and their areas go nearly as the inverse square of an unsure frequency. As calculated, and in percent of the strongest line above 50 cm⁻¹, the area is 12 at 32 cm⁻¹.", "The line at 257 cm⁻¹ is 73% as strong as the strongest, so the calculation's error could make them change places.", "In the vibration at 396 cm⁻¹, with the largest move of an atom taken as 0.1 Å, the first-order changes of length include +0.10 Å for Si–S (2.14 Å long), −0.05 Å for Mg–S (2.44 Å long) and −0.04 Å for Ag–S (2.54 to 2.60 Å long).", "For the three strongest lines above 50 cm⁻¹, the sites with at least 15% of the kinetic energy are: S (100%) in the A line at 396 cm⁻¹; S (100%) in the A line at 257 cm⁻¹; Ag1 (33%), S (31%) and Mg (18%) in the B line at 80 cm⁻¹. An element's sites are numbered in the structure's order.", "With a least direct gap of only 2.50 eV in r²SCAN, the Raman strengths are rough, and in our test a gap of 1.2 eV gave ZnO the wrong strongest line. They grow fast as a gap narrows, so any error in the gap shows in them, and a laser of 2.33 eV that is near the real gap, or above it, gives other strengths, by resonance.", "Polar modes are given at their transverse frequencies, with only the Raman area that is scattered within about 15 cm⁻¹ of those. Their longitudinal and oblique waves scatter at other frequencies, up to 534 cm⁻¹, and are left out of the lines, the total and the shares.", "A separate calculation of its harmonic spectrum, by frozen waves, found no imaginary mode at its own wavevectors."]}, "run_times": {"this_property": ["r²SCAN DFPT Γ-point phonons, permittivity and Born charges with their ground state (8 atoms, 5×5×5 k-mesh, further k-points of its own for the field's response): 38 s on 16 vCPUs (Intel Xeon).", "r²SCAN DFPT Raman tensors and χ⁽²⁾ with their ground state (8 atoms, 4×4×4 k-mesh, 6×6×6 k-mesh for the density and further k-points of its own for the field's response): 2.1 min on 16 vCPUs (Intel Xeon).", "Together these used 45 vCPU-minutes."]}}